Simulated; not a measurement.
{"material": "amorphous SiO₂/largely crystalline HfO₂ with an oxide layer of 75% Ba and 25% Po", "family": "dipole layers between amorphous silica and largely crystalline hafnia", "design": {"dopant": "Ba", "codopant": "Po", "share": 25}, "added_cations_1e14_per_cm2": {"Ba": 5.44, "Po": 1.81}, "method": "Learned potentials made this structure. NEP89 quenched the two films, and PET-MAD relaxed them, and then, with every mass set to 25 u, melted the middle of the stack at 5000 K, held it at 3200 K for 4.5 ps, cooled it to 1400 K in 9 ps and then to 100 K, and relaxed it. r²SCAN at 500 eV (PAW, Γ point, dipole correction) then relaxed it for up to 12 steps, towards 0.12 eV/Å. Atoms tagged 0 stayed where the potentials put them, and those tagged 2 moved as one body. The undoped stacks' and crystalline oxides' values were calculated beforehand in the DFT code, with the same PAW files. A threshold shift is the vacuum step of a blank, which is the same stack with a layer of HfO₂, less this stack's.", "check_against_measurements": "This method missed its check: for six elements, differences between mean shifts were 0.32 V off, where 0.25 was allowed and predicting no change gives 0.44. That supports a large change's direction, and not its size. The other quantities are unchecked. No measured shift was compared for Ba. No measured shift was compared for Po.", "limits": "There is no silicon channel, gate metal or fixed charge, and the layer was put at the interface by hand. The potentials have no explicit long-range electrostatics. PET-MAD's energies favour large dipoles more than r²SCAN's do, so it probably exaggerates differences between layers. The slab's free faces can set its gap. The melt's height is fixed by an assumed volume for each oxide, which the added thickness mostly repeats.", "note": "This is one small glass. Its step scatters from glass to glass by 0.6 to 1.2 V, depending on the layer, so only the mean of many is a prediction. A state's shares are as the DFT code divides it among the atoms, and another division would give other shares.", "zero_of_the_shifts": "The blank only adds HfO₂ to HfO₂, which should shift nothing, yet its vacuum step lies 0.26 ± 0.05 V from that of the stack with no layer, for an unknown cause. So the zero of these shifts is unsure by about that much, and those from the blank were mostly more negative than the measured ones.", "threshold_shift_of_all_cells_V": {"mean": -1.208, "standard_error": 0.083, "cells": 128, "mean_from_the_stack_with_no_layer": -0.944}, "r2SCAN": {"vacuum_step_hafnia_less_silica_eV": 1.209, "slab_gap_eV": 1.494, "highest_filled_state_shares": {"O": 0.95, "Si": 0.0, "Hf": 0.04, "Ba": 0.0, "Po": 0.0}, "lowest_empty_state_shares": {"O": 0.43, "Si": 0.02, "Hf": 0.0, "Ba": 0.07, "Po": 0.48}, "threshold_shift_V": -2.093, "largest_force_left_eV_per_angstrom": 0.07, "dopants": {"Ba": {"effective_coordination_number": 4.37, "oxygen_bond_angstrom": 2.613, "share_of_its_oxygens_on_Si": 0.17, "share_of_its_oxygens_on_Hf": 0.7}, "Po": {"effective_coordination_number": 3.45, "oxygen_bond_angstrom": 2.052, "share_of_its_oxygens_on_Si": 0.57, "share_of_its_oxygens_on_Hf": 0.0}}, "Si_O_Si_bridges": 45, "oxygens_on_one_Si": 6, "O_O_bonds": 0}, "structure_from_the_learned_potentials": {"cell_angstrom": [10.5, 10.5, 30.0], "elements": "O Si O O O O Si O O O Si O O Si O O Si Si Si O O Si O O O Si Si O Si O O O Si O O Si Si O O Si O Si O Si O O O O Si Si O O Si O O Si O O Si O O O O O O O Si O O O Si O O O Hf O O O O O Hf O O Hf O O Hf O O O Hf O O O Hf O O O Hf O Hf O O O O O O O O O O O Hf O O Hf Hf Hf O O Hf O O Hf Hf Hf Hf Hf Hf Hf O O O Hf Hf Hf O O O O O O Hf O Ba Ba O O Ba Po O Po Ba Ba O O O O O Ba O O", "tags": "010010001011001101110100101100110100100110001000000100100001011101101111112212221112112212212112212111222112122222112122222121222111111121111212111111111111111111", "positions_angstrom": [[7.891, 5.193, 6.523], [9.345, 1.496, 10.677], [6.822, 0.282, 8.253], [1.609, 0.13, 8.203], [1.876, 1.715, 10.482], [0.536, 1.276, 6.082], [8.693, 3.921, 7.187], [8.406, 7.182, 8.224], [3.68, 9.128, 12.133], [0.491, 7.145, 8.116], [8.276, 5.086, 10.032], [7.858, 1.753, 10.084], [2.058, 3.404, 5.573], [9.74, 7.282, 9.163], [9.514, 6.161, 10.303], [6.74, 8.525, 10.073], [4.563, 2.6, 8.462], [2.504, 8.164, 11.548], [2.083, 5.171, 11.612], [6.906, 5.844, 9.652], [5.439, 8.671, 7.956], [10.084, 9.13, 11.448], [3.94, 5.146, 5.434], [1.858, 6.798, 5.844], [4.646, 6.745, 10.192], [4.308, 0.776, 6.133], [6.21, 7.025, 10.515], [1.139, 8.99, 11.943], [6.03, 9.64, 9.106], [7.02, 7.79, 6.05], [5.989, 10.439, 12.752], [3.855, 1.283, 12.131], [7.302, 1.797, 8.519], [9.918, 8.693, 9.921], [4.41, 7.724, 5.688], [0.564, 7.515, 6.52], [10.404, 3.453, 12.956], [9.622, 7.086, 5.892], [4.414, 2.258, 5.384], [3.165, 2.417, 11.18], [10.155, 1.333, 9.303], [1.221, 1.483, 9.006], [6.127, 2.892, 8.559], [3.434, 6.524, 6.17], [2.524, 6.647, 12.27], [3.928, 3.719, 7.507], [5.436, 10.142, 5.776], [4.317, 1.161, 7.724], [8.194, 6.815, 6.644], [3.628, 3.622, 5.918], [8.135, 2.38, 7.235], [0.647, 4.796, 12.259], [0.884, 2.815, 6.502], [3.536, 6.479, 7.78], [7.947, 4.414, 11.464], [1.424, 10.497, 6.581], [8.848, 4.271, 8.748], [2.868, 0.084, 5.845], [5.616, 8.594, 6.339], [9.869, 2.641, 11.632], [0.703, 9.109, 6.263], [6.503, 6.9, 12.09], [2.982, 3.823, 12.018], [5.007, 10.379, 10.166], [10.112, 3.799, 6.414], [4.12, 2.786, 9.973], [3.266, 6.616, 9.362], [1.507, 2.741, 8.018], [2.497, 7.961, 9.94], [9.193, 8.276, 12.5], [4.748, 10.365, 11.79], [2.35, 5.39, 10.012], [3.125, 0.87, 20.951], [4.827, 5.967, 19.007], [10.083, 0.617, 23.086], [8.335, 10.0, 22.8], [6.571, 8.539, 20.399], [6.583, 9.678, 24.611], [8.334, 7.277, 22.607], [8.331, 2.027, 22.6], [9.985, 4.828, 19.223], [6.474, 4.924, 14.033], [8.767, 1.004, 18.807], [4.832, 8.531, 24.189], [3.181, 3.4, 20.47], [8.258, 3.634, 18.959], [1.332, 8.533, 24.192], [1.332, 4.754, 22.802], [6.554, 3.429, 20.867], [4.832, 10.001, 22.797], [8.332, 3.278, 24.186], [10.057, 3.347, 20.728], [8.333, 4.752, 22.8], [10.056, 4.934, 17.213], [4.795, 7.524, 20.393], [3.084, 1.986, 24.556], [3.087, 7.237, 24.564], [5.042, 2.747, 15.459], [6.582, 5.866, 23.091], [1.277, 8.893, 18.865], [8.319, 7.557, 20.446], [10.069, 9.75, 15.023], [4.83, 4.753, 22.801], [6.579, 7.238, 24.559], [6.582, 1.986, 24.554], [4.335, 1.027, 18.65], [6.559, 0.917, 20.797], [4.829, 7.278, 22.604], [3.223, 4.317, 17.143], [4.83, 2.027, 22.6], [10.079, 1.984, 24.559], [1.332, 10.002, 22.799], [3.082, 0.617, 23.085], [1.329, 7.28, 22.61], [8.81, 8.74, 18.683], [8.329, 2.197, 20.44], [8.334, 8.53, 24.19], [4.014, 2.464, 17.109], [3.081, 9.679, 24.612], [1.329, 2.029, 22.602], [4.831, 3.278, 24.186], [10.084, 9.677, 24.615], [10.08, 7.235, 24.568], [2.942, 4.934, 19.132], [10.082, 5.868, 23.094], [1.34, 2.316, 20.483], [1.331, 3.28, 24.188], [6.584, 0.615, 23.084], [3.081, 5.868, 23.093], [1.31, 7.499, 20.519], [10.089, 8.67, 20.882], [2.508, 1.452, 16.372], [1.237, 3.64, 18.919], [2.971, 10.044, 19.343], [6.6, 4.805, 19.423], [4.913, 2.176, 20.415], [6.582, 4.426, 24.614], [6.566, 6.11, 20.994], [7.984, 7.631, 14.988], [10.071, 0.87, 21.029], [3.023, 6.129, 20.913], [10.082, 4.425, 24.616], [10.14, 10.112, 19.438], [3.08, 4.426, 24.616], [6.602, 10.052, 18.403], [0.102, 2.624, 16.685], [3.015, 8.67, 20.844], [9.115, 3.912, 13.839], [6.617, 2.442, 13.474], [8.015, 5.78, 13.155], [0.87, 2.567, 13.85], [8.359, 9.349, 14.085], [4.224, 5.171, 15.029], [10.094, 7.345, 16.919], [5.268, 3.349, 18.673], [1.277, 0.908, 19.029], [4.41, 8.76, 18.765], [8.233, 6.146, 18.996], [9.518, 0.145, 11.596], [1.969, 0.399, 14.266], [1.324, 6.202, 18.937], [10.092, 6.128, 20.912]]}, "structure_after_r2SCAN": {"cell_angstrom": [10.5, 10.5, 30.0], "elements": "O Si O O O O Si O O O Si O O Si O O Si Si Si O O Si O O O Si Si O Si O O O Si O O Si Si O O Si O Si O Si O O O O Si Si O O Si O O Si O O Si O O O O O O O Si O O O Si O O O Hf O O O O O Hf O O Hf O O Hf O O O Hf O O O Hf O O O Hf O Hf O O O O O O O O O O O Hf O O Hf Hf Hf O O Hf O O Hf Hf Hf Hf Hf Hf Hf O O O Hf Hf Hf O O O O O O Hf O Ba Ba O O Ba Po O Po Ba Ba O O O O O Ba O O", "tags": "010010001011001101110100101100110100100110001000000100100001011101101111112212221112112212212112212111222112122222112122222121222111111121111212111111111111111111", "positions_angstrom": [[7.891, 5.193, 6.523], [9.347, 1.518, 10.641], [6.822, 0.282, 8.253], [1.609, 0.13, 8.203], [1.87, 1.697, 10.475], [0.536, 1.276, 6.082], [8.693, 3.921, 7.187], [8.406, 7.182, 8.224], [3.632, 9.146, 12.1], [0.491, 7.145, 8.116], [8.27, 5.086, 10.037], [7.854, 1.754, 10.066], [2.058, 3.404, 5.573], [9.74, 7.282, 9.163], [9.518, 6.159, 10.295], [6.766, 8.542, 10.059], [4.563, 2.6, 8.462], [2.468, 8.178, 11.504], [2.107, 5.186, 11.617], [6.909, 5.856, 9.626], [5.439, 8.671, 7.956], [10.029, 9.151, 11.43], [3.94, 5.146, 5.434], [1.858, 6.798, 5.844], [4.667, 6.791, 10.186], [4.308, 0.776, 6.133], [6.237, 7.037, 10.514], [1.092, 8.984, 11.883], [6.03, 9.64, 9.106], [7.02, 7.79, 6.05], [5.965, 10.405, 12.717], [3.849, 1.282, 12.117], [7.302, 1.797, 8.519], [9.88, 8.705, 9.898], [4.41, 7.724, 5.688], [0.564, 7.515, 6.52], [10.426, 3.446, 12.871], [9.622, 7.086, 5.892], [4.414, 2.258, 5.384], [3.147, 2.418, 11.184], [10.148, 1.323, 9.261], [1.221, 1.483, 9.006], [6.127, 2.892, 8.559], [3.434, 6.524, 6.17], [2.486, 6.689, 12.224], [3.928, 3.719, 7.507], [5.436, 10.142, 5.776], [4.317, 1.161, 7.724], [8.194, 6.815, 6.644], [3.628, 3.622, 5.918], [8.135, 2.38, 7.235], [0.663, 4.814, 12.231], [0.884, 2.815, 6.502], [3.536, 6.479, 7.78], [7.908, 4.414, 11.448], [1.424, 10.497, 6.581], [8.848, 4.271, 8.748], [2.868, 0.084, 5.845], [5.616, 8.594, 6.339], [9.891, 2.719, 11.497], [0.703, 9.109, 6.263], [6.582, 6.921, 12.07], [2.987, 3.827, 11.98], [4.984, 10.365, 10.143], [10.112, 3.799, 6.414], [4.102, 2.759, 9.961], [3.286, 6.627, 9.368], [1.507, 2.741, 8.018], [2.504, 7.982, 9.893], [9.133, 8.307, 12.469], [4.713, 10.362, 11.767], [2.385, 5.399, 10.006], [2.896, 0.922, 20.715], [4.663, 6.046, 18.703], [9.86, 0.674, 22.861], [8.113, 10.058, 22.574], [6.351, 8.608, 20.13], [6.361, 9.736, 24.386], [8.112, 7.334, 22.382], [8.108, 2.085, 22.375], [9.742, 4.869, 19.023], [6.515, 4.955, 14.064], [8.561, 1.06, 18.579], [4.61, 8.589, 23.963], [2.96, 3.445, 20.273], [8.011, 3.68, 18.775], [1.109, 8.59, 23.967], [1.109, 4.812, 22.577], [6.344, 3.47, 20.738], [4.61, 10.059, 22.572], [8.109, 3.336, 23.961], [9.838, 3.402, 20.498], [8.111, 4.81, 22.574], [9.824, 4.981, 17.003], [4.586, 7.594, 20.156], [2.861, 2.043, 24.33], [2.865, 7.295, 24.339], [5.265, 2.726, 15.596], [6.36, 5.923, 22.866], [1.071, 8.947, 18.607], [8.107, 7.628, 20.221], [9.832, 9.761, 14.899], [4.608, 4.811, 22.575], [6.357, 7.295, 24.334], [6.359, 2.044, 24.328], [4.169, 1.088, 18.479], [6.349, 0.967, 20.541], [4.606, 7.336, 22.379], [3.064, 4.331, 16.948], [4.608, 2.085, 22.374], [9.856, 2.042, 24.333], [1.109, 10.06, 22.574], [2.86, 0.674, 22.86], [1.107, 7.338, 22.384], [8.614, 8.782, 18.442], [8.118, 2.226, 20.236], [8.111, 8.588, 23.965], [3.905, 2.487, 16.951], [2.859, 9.736, 24.387], [1.106, 2.087, 22.377], [4.608, 3.336, 23.96], [9.862, 9.735, 24.39], [9.857, 7.293, 24.343], [2.716, 4.958, 18.949], [9.859, 5.926, 22.868], [1.121, 2.348, 20.276], [1.108, 3.338, 23.963], [6.362, 0.673, 22.859], [2.859, 5.926, 22.867], [1.097, 7.564, 20.297], [9.883, 8.741, 20.637], [2.502, 1.384, 16.132], [1.03, 3.708, 18.723], [2.766, 10.1, 19.098], [6.405, 4.832, 19.327], [4.696, 2.22, 20.25], [6.359, 4.484, 24.388], [6.319, 6.21, 20.781], [7.823, 7.543, 14.867], [9.868, 0.926, 20.784], [2.844, 6.192, 20.654], [9.859, 4.483, 24.39], [9.933, 10.176, 19.19], [2.858, 4.484, 24.39], [6.41, 10.139, 18.169], [0.134, 2.742, 16.477], [2.814, 8.736, 20.587], [9.157, 3.891, 13.776], [6.434, 2.5, 13.498], [8.031, 5.745, 13.164], [0.887, 2.482, 13.674], [8.148, 9.285, 14.006], [5.095, 5.583, 16.116], [10.018, 7.391, 16.785], [5.048, 3.467, 18.517], [1.075, 0.977, 18.765], [4.179, 8.795, 18.463], [7.984, 6.196, 18.777], [9.507, 0.182, 11.572], [1.812, 0.263, 14.18], [1.124, 6.259, 18.71], [9.866, 6.197, 20.658]]}, "run_times": ["melt and quench of 2 cells with the learned potential PET-MAD, 64 runs (162 atoms): 1,970 to 12,846 s each on 4 vCPUs (AMD EPYC, Intel Xeon).", "r²SCAN relaxation, 128 runs (162 atoms): 371 to 2,532 s each on 16 vCPUs (AMD EPYC, Intel Xeon).", "HSE06 single point, 4 runs (162 atoms): 584 to 1,464 s each on 16 vCPUs (AMD EPYC, Intel Xeon)."]}